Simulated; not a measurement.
{"formula": "Co4Ir5", "space_group": "Immm", "property": "surface energy and work function", "of": {"face": "(0 1 1)", "termination": "CoIr2, with Co2Ir at 2.11 Å beneath it as cut"}, "method": {"name": "r²SCAN on a slab", "program": "dft", "known_error": "In our r²SCAN tests on four faces of Fe and Ni, work functions were 0.25 to 1.0 eV too low, and Fe's mean surface energy matched measurement; other magnets' are untested."}, "notes": ["The slab was started in the crystal's magnetic order, and no other was tried at the face.", "The surface stress is rough: in our test on one face of a metal, it went from 0.8 to 1.9 N/m with the mesh and the thickness.", "The moments are sizes, for each element's outermost atoms, however deep those lie. Each is within a sphere whose radius is about 0.4 of its atom's shortest bond, so a change in that bond at the face changes the value by that alone.", "The cut breaks 27.7 Ir–Ir (2.68 to 2.72 Å), 11.1 Co–Co (2.65 Å) and 11.1 Co–Ir (2.66 Å) bonds per nm², for the two new faces together.", "The slab is bare and stoichiometric. A learned potential (PET-OMat) chose its cut and starting positions, from which r²SCAN relaxed it. A reconstruction may have been missed, and no other thickness was tried.", "The values leave out spin–orbit coupling.", "The remaining notes are on the crystal's structure and ground state.", "r²SCAN puts the magnetic metals Cr, Fe and Co too low in energy beside many of their compounds, so one that has been made can seem unstable, most of all where that element is among its competing phases.", "r²SCAN can give a metal moments that are too large, or that the real one lacks, and can choose the wrong order."], "values": {"surface_energy_J_per_m2": 2.07, "work_function_eV": 5.21, "tensile_surface_stress_averaged_over_directions_N_per_m": 3.2, "outer_atoms_move_out_from_slab_middle_A": {"Ir": 0.0, "Co": -0.11}, "moment_within_spheres_of_topmost_atoms_μB": {"Co": 2.08, "Ir": {"least": 0.09, "greatest": 0.68}}, "their_moment_within_spheres_in_the_crystal_μB": {"Co": 1.91, "Ir": {"least": 0, "greatest": 0.39}}}, "structure": {"cell": {"a": 2.665, "b": 7.925, "c": 10.971}, "sites": [["Co", "8l", 0, 0.3357, 0.334], ["Ir", "2a", 0, 0, 0], ["Ir", "4g", 0, 0.3286, 0], ["Ir", "4i", 0, 0, 0.3275]], "relaxed_in": "r²SCAN", "starting_structure": "a calculated one from the Alexandria database", "slab": {"atoms": 36, "thickness_A": 12.8, "surface_cell": {"a": 2.66, "b": 13.53, "gamma": 90.0}}}, "ground_state": {"method": "r²SCAN", "program": "dft", "energy_above_hull_meV_per_atom": 71, "magnetic_order": "antiferromagnetic"}, "run_times": {"this_property": ["The learned potential PET-OMat, first guess at the structure, which DFT may not use (18 atoms): 14 s on 4 vCPUs (Intel Xeon).", "The learned potential PET-OMat, screening and relaxations of candidate slabs, 3 runs (at most 96 atoms): from 45 s (1 face) to 2.0 min (13 faces) on 16 vCPUs (Intel Xeon), summing to 3.6 min.", "r²SCAN relaxation in a fixed cell, 5 runs (spin-polarised, cell with vacuum): from 73 s (18 atoms, 70 k-points, 4 steps) to 8.6 min (36 atoms, 42 k-points, 10 steps) on 16 vCPUs (Intel Xeon), summing to 21 min.", "r²SCAN single point, 8 runs (spin-polarised): from 47 s (18 atoms, 945 k-points) to 5.4 min (36 atoms, 504 k-points) on 16 vCPUs, summing to 23 min.", "r²SCAN single point (18 atoms, 924 k-points, spin-polarised): 6 s on one H100 GPU.", "Together these used 13 vCPU-hours and 6 s of an H100.", "These runs were for 5 cuts of its faces together."]}}